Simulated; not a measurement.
{"formula": "Ba3Au3Sn8", "space_group": "C2/m", "property": "electric field gradients and quadrupole couplings", "method": {"name": "r²SCAN", "program": "dft", "known_error": "These runs use's own PAW data, which differ from the ground state's."}, "notes": ["The gradients are for atoms at rest. Vzz is the tensor's principal value of largest size. A coupling is the size of eQVzz/h, for the isotope's tabulated quadrupole moment Q (Stone, IAEA, INDC(NDS)-0833, 2021). A site's number counts its element's sites in the structure's order.", "Spin–orbit coupling is left out, which can move the gradients at and beside Au and Sn. In our tests it moved some heavy elements' by next to nothing, and Bi's in Bi₂Se₃ by over half."], "caution": "Some of these results are doubtful; see the notes after them.", "structure": {"cell": {"a": 18.568, "b": 4.622, "c": 10.679, "beta": 114.27}, "sites": [["Ba", "2a", 0, 0, 0], ["Ba", "4i", 0.2789, 0, 0.3088], ["Au", "2c", 0, 0, 0.5], ["Au", "4i", 0.3329, 0, 0.9482], ["Sn", "4i", 0.1242, 0, 0.4291], ["Sn", "4i", 0.1744, 0, 0.9128], ["Sn", "4i", 0.388, 0, 0.7458], ["Sn", "4i", 0.4644, 0, 0.2937]], "relaxed_in": "r²SCAN", "starting_structure": "a calculated one from the Alexandria database"}, "values": {"sites": {"Ba1": {"Vzz_1e21_V_per_m2": 6.94, "asymmetry": 0.4, "isotope": "137Ba", "quadrupole_coupling_size_MHz": 39.6, "highest_NQR_line_MHz": 20.3}, "Ba2": {"Vzz_1e21_V_per_m2": 3.51, "asymmetry": 0.99, "isotope": "137Ba", "quadrupole_coupling_size_MHz": 20.0, "highest_NQR_line_MHz": 11.5}, "Au1": {"Vzz_1e21_V_per_m2": -25.0, "asymmetry": 0.17, "Vzz_axis": "at 13° to its shortest bond (to Sn)", "isotope": "197Au", "quadrupole_coupling_size_MHz": 331, "highest_NQR_line_MHz": 166}, "Au2": {"Vzz_1e21_V_per_m2": 14.9, "asymmetry": 0.04, "Vzz_axis": "at 73° to its shortest bond (to Sn)", "isotope": "197Au", "quadrupole_coupling_size_MHz": 197, "highest_NQR_line_MHz": 98.7}, "Sn1": {"Vzz_1e21_V_per_m2": 9.59, "asymmetry": 0.62}, "Sn2": {"Vzz_1e21_V_per_m2": -18.8, "asymmetry": 0.61}, "Sn3": {"Vzz_1e21_V_per_m2": -3.27, "asymmetry": 0.92}, "Sn4": {"Vzz_1e21_V_per_m2": -18.1, "asymmetry": 0.04}}}, "ground_state": {"method": "r²SCAN", "program": "dft", "energy_above_hull_meV_per_atom": 96, "magnetic_order": "none"}, "notes_on_the_results": {"notes": ["By Löwdin's projections in the DFT code, Au1's d orbitals hold 9.65 electrons, and dxy + dx²−y² − (dxz + dyz)/2 − dz² is +0.09, with z along the axis of Vzz; Au2's d orbitals hold 9.65 electrons, and dxy + dx²−y² − (dxz + dyz)/2 − dz² is −0.03, with z along the axis of Vzz. These counts move charge from anions to cations, so they compare only between sites with like neighbours, and to about 0.03 electron. A positive imbalance makes Vzz more positive, but uneven p orbitals, which aren't counted, often outweigh it.", "The gradient at Au1 and Au2 is less sure than the known error says. Those of linear gold(I) were 11 to 38% too small, and those of square-planar gold(III) up to 1.9 mm/s off, most of all where the measured one is near zero.", "At Ba1, Ba2, Sn1, Sn2, Sn3 and Sn4, a coarser mesh of k-points may change the gradient by up to a quarter, or by 0.04 × 10²¹ V/m² where it is small.", "Where the asymmetry is near 1, Vzz's sign and axis say little."]}, "run_times": {"this_property": ["r²SCAN single point with electric field gradients (14 atoms, 450 k-points): 34 s on 16 vCPUs (Intel Xeon).", "r²SCAN single point with electric field gradients on a coarser k-mesh as a check (14 atoms, 225 k-points): 58 s on 4 vCPUs (Intel Xeon).", "r²SCAN single point (14 atoms, 225 k-points): 25 s on 16 vCPUs (Intel Xeon).", "Together these used 20 vCPU-minutes."]}}